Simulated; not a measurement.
{"formula": "SnBi2Po4", "space_group": "R-3m", "property": "band gap", "method": {"name": "HSE06, without phonons or spin–orbit coupling, but for the values that name the coupling", "program": "dft", "known_error": "In our tests HSE06 closed several narrow gaps, of up to 0.3 eV, and an optical one of 0.75 eV. A zero can also be false where the real crystal has a lower symmetry."}, "notes": ["The calculation keeps the crystal's symmetry, so it could miss a gap that needs orbitals or charges to order, or atoms to pair.", "The remaining notes are on the crystal's structure and ground state.", "Nearly all the compounds of Po from which the hull is built are copies of like elements' compounds, so a missing competing phase is likelier than usual."], "caution": "The crystal's structure or ground state is in some doubt; see the notes after the results.", "structure": {"cell": {"a": 4.52, "c": 42.472}, "sites": [["Sn", "3a", 0, 0, 0], ["Bi", "6c", 0, 0, 0.4268], ["Po", "6c", 0, 0, 0.1352], ["Po", "6c", 0, 0, 0.2889]], "relaxed_in": "r²SCAN+rVV10", "starting_structure": "a guess, made by putting other elements into another crystal's structure, with its cell estimated from like compounds, by learned potentials and a fit to DFT's volumes"}, "values": {"band_gap_eV": 0.0, "band_gap_with_spin_orbit_eV": 0.0}, "ground_state": {"method": "r²SCAN+rVV10", "program": "dft", "energy_above_hull_meV_per_atom": 0, "band_gap_eV": 0.0, "band_gap_with_spin_orbit_eV": 0.0, "magnetic_order": "none"}, "notes_on_the_results": {"notes": ["The bands touch, cross or nearly do, so any gap is under 0.05 eV.", "The band edges aren't followed once the gap has closed, so how far the bands overlap or have crossed is unknown.", "When HSE06 is made self-consistent with spin–orbit coupling, any gap is still under 0.05 eV.", "The remaining notes are on the crystal's structure and ground state.", "The ground state's bands, in r²SCAN+rVV10, touch or overlap only slightly, and that functional can close a real gap.", "Spin–orbit coupling takes the ground state's density of states at the Fermi level from 0.00 to 0.13 per eV per atom."]}, "run_times": {"this_property": ["HSE06 single point with band energies (7 atoms, 100 k-points, bands at 7 k-points): 32 s on 16 vCPUs (AMD EPYC).", "HSE06+SOC single point with band energies (7 atoms, 100 k-points, bands at 2 k-points): 4.3 min on 32 vCPUs (AMD EPYC).", "Together these used 2.5 vCPU-hours."]}}